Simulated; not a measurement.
{"formula": "BP", "space_group": "P6_3mc", "property": "point defect", "of": {"defect": "Be on B's site"}, "method": {"name": "r²SCAN supercell at one k-point, searched from several starting structures in PBEsol, corrected for its size, and set against HSE06's band edges", "program": "VASP 6.6.1, with our DFT code for the band edges and the permittivity, and pydefect 0.10.1 for the correction", "known_error": "Twenty-four acceptors' levels were 0.26 eV from measured ones on average, and mostly too deep; formation energies were 0.5 eV off for Schottky and Frenkel pairs, nearly all in halides, and a like calculation of neutral oxygen vacancies was 0.8 eV off."}, "notes": ["Charges from +1 to −1 were calculated, in a supercell of 72 atoms whose images lie 9.6 Å apart. There, at one mean-value k-point, away from Γ, VASP relaxed six defect structures with PBEsol, and then, with r²SCAN, the best at each charge that the defect held. A relaxation stops, often at its first step in the second functional, once it is predicted to gain under 4 meV more in the first or 8 meV in the second, and that gain is counted. One that runs out of steps may have up to 50 meV left. The size correction (after Kumagai and Oba) uses a static permittivity of 8.6 to 9.1 by axis.", "Only the nearest neighbours are listed, so longer bonds may be left out.", "The remaining notes are on the crystal's structure and ground state.", "A real form can lie above another if it is made at high pressure or temperature. DFT can also misrank two forms, as r²SCAN puts rutile above anatase, and hcp Co above bcc.", "The gap in r²SCAN is typically 20 to 30% too narrow, by our tests."], "caution": "Some of these results are doubtful; see the notes after them.", "structure": {"cell": {"a": 3.191, "c": 5.295}, "sites": [["B", "2b", "1/3", "2/3", 0], ["P", "2b", "1/3", "2/3", 0.3742]], "relaxed_in": "r²SCAN", "starting_structure": "a calculated one from the Materials Project"}, "values": {"host_band_gap_eV": 1.71, "stable_charges": [0, -1], "transition_levels": [{"charges": "0/-1", "above_valence_band_eV": 0.08, "below_conduction_band_eV": 1.63, "kind": "shallow acceptor"}], "formation_energy_with_fermi_level_at_valence_band_top_eV": {"0": 1.43, "-1": 1.5}, "formation_energy_with_fermi_level_in_mid_gap_eV": 0.65, "growth_for_these_energies": {"favours_the_defect": "most", "chemical_potentials_from_elements_at_0_K_eV": {"Be": -0.23, "B": -0.45}, "in_equilibrium_with": ["solid Be₃P₂ (structure by analogy)", "solid BeP₂ from the Materials Project"]}}, "ground_state": {"method": "r²SCAN", "program": "our DFT code", "energy_above_hull_meV_per_atom": 14, "magnetic_order": "none"}, "notes_on_the_results": {"notes": ["Aligned by the mean electrostatic potential, HSE06's valence-band top lies 0.38 eV below r²SCAN's, and its conduction-band bottom 0.11 eV above r²SCAN's, whose gap is 1.22 eV with the supercell's settings. Unless it is said below, a deep level stays put while those edges move, so its depth changes by that edge's shift.", "The level (0/−1) is shallow: no deeper state of its hole was found by a search that began in PBEsol, and a hydrogen-like model with a calculated band mass of 0.44 free-electron masses binds it by roughly 0.077 eV.", "At a charge of −1, it has 4 P at 2.02 to 2.05 Å, where B had 4 P at 1.96 Å.", "With the Fermi level at the valence-band top, the formation energy is 1.95 eV at a charge of +1. By these runs that charge is never stable, and in a larger cell the defect may not keep it.", "With the Fermi level less than 0.21 eV below the conduction-band bottom its energy is below zero, so it would form until it had pushed the Fermi level back.", "The remaining notes are on the crystal's structure and ground state.", "The crystal lies 14 meV per atom above another structure of this formula, a measured one (COD 9008835) in space group F-43m."]}, "run_times": {"this_property": ["Our DFT code, r²SCAN single point (4 atoms, 245 k-points): 3 s on 4 vCPUs (Intel Xeon 6975P-C).", "Our DFT code, HSE06 single point with band energies (4 atoms, 405 k-points, bands at 1 k-point): 20 s on 16 vCPUs (Intel Xeon).", "Our DFT code, r²SCAN single point with band energies (4 atoms, 486 k-points, bands at 4 k-points): 3 s on 4 vCPUs (Intel Xeon 6975P-C).", "Our DFT code, r²SCAN DFPT Γ-point phonons, permittivity and Born charges with their ground state (4 atoms, 405 k-points, further k-points of its own for the field's response): 23 s on 4 vCPUs (Intel Xeon).", "pydefect, finite-size charge corrections, 6 runs: 2 s each on 4 vCPUs (Intel Xeon), summing to 12 s.", "Its runs, timed or not, include those on the perfect crystal, and any on an element, but not those behind its hull of competing phases."]}}